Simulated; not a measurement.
{"molecule": "PH2(NiPr2)", "what": "How (diisopropylamino)phosphine ionises, takes up an electron and breaks into ions, in the gas", "formula": "C6H16NP", "ligands": {"NiPr2": "diisopropylamido"}, "about": "Each species is calculated as one molecule in vacuum, in its lowest form found. Molecules are chosen to fill series, and some have never been made.", "series": ["The ions of MH2(NiPr2), in the gas", "The ions of P(NiPr2)X2, in the gas", "The ions of PH2X, in the gas", "Ions by the loss of H from MH2(NiPr2), in the gas", "Ions by the loss of X from P(NiPr2)X2, in the gas", "Ions by the loss of H from PH2X, in the gas", "Ions by the loss of NiPr2 from MH2(NiPr2), in the gas", "Ions by the loss of NiPr2 from P(NiPr2)X2, in the gas", "Ions by the loss of X from PH2X, in the gas"], "method": {"program": "PySCF 2.15.1, with density fitting. Our own code converges most of its orbitals, by direct minimisation, moves the atoms, and does some of its sums in a faster order.", "structures": "Relaxed in ωB97X-D3(BJ) and def2-TZVP (def2-SVP on C and H past 12 atoms), with core potentials beyond Kr, and with diffuse s and p functions for an anion. Differences of its forces gave the harmonic vibrations. Hirshfeld's charges and spins rest on spherical, spin-restricted Hartree–Fock atoms in their ground configurations, with fractional fillings.", "search": "A neutral's shapes, conformers and spins were searched with the learned potential OrbMol-v2, and then with DFT. Each ion was relaxed in its likely spins, first in def2-SVP, from the neutral's structure, from forms that the potential proposed and, with up to 8 atoms, from stretched and bent ones. NiPr2⁺ also started with a hydrogen moved on to the radical's N, O or S. An ion is given in the lowest form that any start reached, even if its bonds changed. Other isomers weren't searched for, and may lie lower.", "energies": "Differences of single points on those structures, with all electrons and scalar relativity (X2C), in x2c-TZVPPall with diffuse s, p and d functions (on H, x2c-TZVPall with a diffuse s). Each electronic state is the lowest found in ωB97X-D3(BJ), and the other methods start from it. Open shells are unrestricted, and so is a singlet where that was found to lower it. The main method is ωB97M-V, whose VV10 term is added after convergence, and B2GP-PLYP is a double hybrid. Each species has the spin that is lowest in ωB97M-V, unless all three other functionals put another lower. PBE0, and r²SCAN more so, tend to spread a hole or an extra electron too widely, which makes such ions too stable. An anion counts only if it holds its electron, in ωB97M-V and at its own structure, since the energy of one that doesn't depends on the basis.", "CCSD(T)": "On BHandHLYP's determinant of the same state, in x2c-QZVPPall with diffuse s to f functions (on H, x2c-TZVPPall with diffuse s and p). The empty orbitals are cut to the natural ones with fillings over about 10⁻⁴, and MP2 adds the rest. The valence is correlated, with the outer core of groups 1 to 12 and the filled d shell of groups 13 and 14. It isn't extrapolated to a complete basis.", "shared_terms": "Every method's value includes the same spin–orbit shift, from two-component X2C with Boettger's screening, in a split-valence basis, with 30% exact and 70% non-collinear Slater exchange, whose spin part is scaled where a transition metal's spin would otherwise change. In tests that scaling itself lowered a state by up to 0.14 eV (2% of an ionisation energy), and which states had it isn't recorded. The shift can also miss much of a degenerate level's lowering, which matters most in small radicals of heavy metals. Adiabatic values and thresholds are for 0 K, with the same unscaled zero-point energies. Vertical ones have none. An affinity is positive where the anion lies below the neutral.", "neutrals_whose_search_was_refined_in_PBE0-D3(BJ)_in_dft": ["PH2(NiPr2)", "PH2", "NiPr2"]}, "checks_against_measurements": ["On 58 measured vertical ionisation energies of main-group molecules (all closed-shell, and mostly halides, hydrides and organics), ωB97M-V is off by a mean of 0.14 eV (1.3%), which passes the limit of 3% that was set beforehand, as do its trends. It had no case like this one, so this counts as unchecked.", "On 34 measured adiabatic ionisation energies of main-group molecules (mostly small hydrides, halides and alkyls, and none of Ga, In, Sn or Zn), ωB97M-V is off by a mean of 0.16 eV (1.6%), which passes the limit of 3% that was set beforehand, as do its trends. It had no case like this one, so this counts as unchecked.", "On 16 measured thresholds of dissociative ionisation (of halomethanes, three hydrides and three carbonyls), ωB97M-V is off by a mean of 0.25 eV (2.1%), which passes the limit of 3% that was set beforehand, as do its trends. It had no case like this one, so this counts as unchecked.", "Vertical affinities and the other thresholds have no check of their own."], "check_of_the_search": "120 of these molecules, of up to 25 atoms, were drawn at random and calculated again from other starts, with twice the search. Of 63 main-group ones, 59 kept their ionisation energies and adiabatic affinity within 0.05 eV (about 0.5% of an ionisation energy), and in 1 a value changed by over 0.2 eV or only one search found the ion. Of 57 with a transition metal, 54 kept their ionisation energies and adiabatic affinity within 0.05 eV (about 0.5% of an ionisation energy), and in none a value changed by over 0.2 eV or only one search found the ion.", "check_in_a_second_code": "Psi4 1.11 repeated ωB97M-V's single points for 56 small molecules drawn at random, from its own first guess and with no search for the electronic state. Of 99 adiabatic ionisation energies and affinities, 88 agree within 0.02 eV (about 0.2% of an ionisation energy, or 1% of an affinity), and 9 differ by over 0.1 eV. In 8 of those Psi4's total energies are the higher, as they would be if it stopped in a higher state. The median difference is 0.3 meV. ", "ionisation": {"vertical_ionisation_energy": {"eV": {"ωB97M-V": 8.13, "PBE0-D3(BJ)": 7.95, "r²SCAN-D4": 7.85, "B2GP-PLYP-D3(BJ)": 8.1, "CCSD(T)": 8.19}, "agreement": "They agree on its sign, and span 0.34 eV (4% of ωB97M-V's).", "of_which_eV": {"spin–orbit": 0.0}}, "adiabatic_ionisation_energy": {"eV": {"ωB97M-V": 7.46, "PBE0-D3(BJ)": 7.28, "r²SCAN-D4": 7.15, "B2GP-PLYP-D3(BJ)": 7.37, "CCSD(T)": 7.48}, "agreement": "They agree on its sign, and span 0.33 eV (4% of ωB97M-V's).", "of_which_eV": {"zero-point": 0.0, "spin–orbit": 0.0}}, "the_ion's_relaxation_from_the_neutral's_structure_in_ωB97M-V_eV": -0.68, "the_orbital_that_is_emptied_in_ωB97M-V": {"percent_on": {"N 2p": 68, "C 2p": 15, "H 1s": 12}, "rms_radius_Å": 1.7, "without_that_electron_it_is_a": "doublet"}}, "attachment": {"notes": ["At the neutral's structure, PH2(NiPr2)⁻ isn't bound in these calculations, so no vertical affinity is given.", "No form of PH2(NiPr2)⁻ was found that holds its electron and lies less than 1 eV above PH2(NiPr2), in ωB97X-D3(BJ) and without zero-point energy."]}, "breaking": {"a_threshold_is": "The least energy that an electron has to bring, for two parts at rest in their lowest forms. An ion can appear later than that, since no barrier or rate of breaking is calculated, and attachment happens only at the molecule's resonances, which aren't calculated either. A negative threshold means that the step gives out energy. To break a bond into neutrals or an ion pair, an electron usually has to excite the molecule first, which can take several eV more than the energy given. Only the breaks that are listed were calculated, and another, such as one within a ligand or the loss of H2 or HX, may need less.", "breaks": [{"parts": [{"species": "PH(NiPr2)", "name": "(diisopropylamido)hydridophosphorus", "spins": {"PH(NiPr2)": "doublet", "PH(NiPr2)⁺": "singlet", "PH(NiPr2)⁻": "singlet"}, "in_ωB97M-V_eV": {"adiabatic ionisation energy": 6.31, "adiabatic electron affinity": 0.7}}, {"species": "H", "name": "hydrogen atom", "spins": {"H": "doublet", "H⁺": "singlet", "H⁻": "singlet"}, "in_ωB97M-V_eV": {"adiabatic ionisation energy": 13.45, "adiabatic electron affinity": 0.76}}], "thresholds": [{"bond dissociation energy at 0 K": "PH2(NiPr2) → PH(NiPr2) + H", "eV": {"ωB97M-V": 3.09, "PBE0-D3(BJ)": 2.94, "r²SCAN-D4": 2.92, "B2GP-PLYP-D3(BJ)": 2.97, "CCSD(T)": 3.07}, "agreement": "They agree on its sign, and span 0.17 eV (6% of ωB97M-V's).", "of_which_eV": {"zero-point": -0.26, "spin–orbit": 0.0}}, {"dissociative ionisation": "e⁻ + PH2(NiPr2) → PH(NiPr2)⁺ + H + 2 e⁻", "eV": {"ωB97M-V": 9.39, "PBE0-D3(BJ)": 9.39, "r²SCAN-D4": 9.36, "B2GP-PLYP-D3(BJ)": 9.26, "CCSD(T)": 9.36}, "agreement": "They agree on its sign, and span 0.13 eV (1% of ωB97M-V's).", "of_which_eV": {"zero-point": -0.2, "spin–orbit": 0.0}, "dissociation_energy_of_PH2(NiPr2)⁺_into_these_in_ωB97M-V_eV": 1.94}, {"dissociative ionisation": "e⁻ + PH2(NiPr2) → PH(NiPr2) + H⁺ + 2 e⁻", "eV": {"ωB97M-V": 16.54, "PBE0-D3(BJ)": 16.58, "r²SCAN-D4": 16.52, "B2GP-PLYP-D3(BJ)": 16.55, "CCSD(T)": 16.67}, "agreement": "They agree on its sign, and span 0.15 eV (1% of ωB97M-V's).", "of_which_eV": {"zero-point": -0.26, "spin–orbit": 0.0}, "dissociation_energy_of_PH2(NiPr2)⁺_into_these_in_ωB97M-V_eV": 9.08}, {"dissociative attachment": "e⁻ + PH2(NiPr2) → PH(NiPr2)⁻ + H", "eV": {"ωB97M-V": 2.39, "PBE0-D3(BJ)": 2.35, "r²SCAN-D4": 2.33, "B2GP-PLYP-D3(BJ)": 2.39, "CCSD(T)": 2.34}, "agreement": "They agree on its sign, and span 0.06 eV (3% of ωB97M-V's).", "of_which_eV": {"zero-point": -0.33, "spin–orbit": 0.0}}, {"dissociative attachment": "e⁻ + PH2(NiPr2) → PH(NiPr2) + H⁻", "eV": {"ωB97M-V": 2.32, "PBE0-D3(BJ)": 2.36, "r²SCAN-D4": 2.24, "B2GP-PLYP-D3(BJ)": 2.47, "CCSD(T)": 2.35}, "agreement": "They agree on its sign, and span 0.23 eV (10% of ωB97M-V's).", "of_which_eV": {"zero-point": -0.26, "spin–orbit": 0.0}}, {"ion pair": "e⁻ + PH2(NiPr2) → PH(NiPr2)⁺ + H⁻ + e⁻", "eV": {"ωB97M-V": 8.63, "PBE0-D3(BJ)": 8.81, "r²SCAN-D4": 8.68, "B2GP-PLYP-D3(BJ)": 8.75, "CCSD(T)": 8.64}, "agreement": "They agree on its sign, and span 0.18 eV (2% of ωB97M-V's).", "of_which_eV": {"zero-point": -0.2, "spin–orbit": 0.0}}]}, {"parts": [{"species": "PH2", "name": "phosphorus dihydride", "spins": {"PH2": "doublet", "PH2⁺": "singlet", "PH2⁻": "singlet"}, "in_ωB97M-V_eV": {"adiabatic ionisation energy": 9.68, "adiabatic electron affinity": 1.23}}, {"species": "NiPr2", "name": "diisopropylaminyl radical", "spins": {"NiPr2": "doublet", "NiPr2⁺": "singlet", "NiPr2⁻": "singlet"}, "in_ωB97M-V_eV": {"adiabatic ionisation energy, to NiPr2⁺ (rearranged)": 4.59, "adiabatic electron affinity": 0.74}, "notes": ["NiPr2⁺ has 1 stretched or broken C–H bond (1.97 Å) and 1 new N–H contact at a bonding distance (1.02 Å).", "In the search's def2-SVP, the lowest form with the neutral's bonds is a triplet 3.8 eV higher, which may not be a minimum."]}], "thresholds": [{"bond dissociation energy at 0 K": "PH2(NiPr2) → PH2 + NiPr2", "eV": {"ωB97M-V": 2.77, "PBE0-D3(BJ)": 2.62, "r²SCAN-D4": 2.39, "B2GP-PLYP-D3(BJ)": 2.69, "CCSD(T)": 2.72}, "agreement": "They agree on its sign, and span 0.38 eV (14% of ωB97M-V's).", "of_which_eV": {"zero-point": -0.23, "spin–orbit": 0.0}}, {"dissociative ionisation": "e⁻ + PH2(NiPr2) → PH2⁺ + NiPr2 + 2 e⁻", "eV": {"ωB97M-V": 12.45, "PBE0-D3(BJ)": 12.61, "r²SCAN-D4": 12.55, "B2GP-PLYP-D3(BJ)": 12.49, "CCSD(T)": 12.51}, "agreement": "They agree on its sign, and span 0.16 eV (1% of ωB97M-V's).", "of_which_eV": {"zero-point": -0.23, "spin–orbit": 0.0}, "dissociation_energy_of_PH2(NiPr2)⁺_into_these_in_ωB97M-V_eV": 4.99}, {"dissociative ionisation": "e⁻ + PH2(NiPr2) → PH2 + NiPr2⁺ (rearranged) + 2 e⁻", "eV": {"ωB97M-V": 7.36, "PBE0-D3(BJ)": 7.26, "r²SCAN-D4": 7.13, "B2GP-PLYP-D3(BJ)": 7.28, "CCSD(T)": 7.4}, "agreement": "They agree on its sign, and span 0.27 eV (4% of ωB97M-V's).", "of_which_eV": {"zero-point": -0.14, "spin–orbit": 0.0}, "dissociation_energy_of_PH2(NiPr2)⁺_into_these_in_ωB97M-V_eV": -0.09}, {"dissociative attachment": "e⁻ + PH2(NiPr2) → PH2⁻ + NiPr2", "eV": {"ωB97M-V": 1.54, "PBE0-D3(BJ)": 1.47, "r²SCAN-D4": 1.26, "B2GP-PLYP-D3(BJ)": 1.59, "CCSD(T)": 1.5}, "agreement": "They agree on its sign, and span 0.33 eV (21% of ωB97M-V's).", "of_which_eV": {"zero-point": -0.24, "spin–orbit": 0.0}}, {"dissociative attachment": "e⁻ + PH2(NiPr2) → PH2 + NiPr2⁻", "eV": {"ωB97M-V": 2.03, "PBE0-D3(BJ)": 1.98, "r²SCAN-D4": 1.73, "B2GP-PLYP-D3(BJ)": 1.96, "CCSD(T)": 1.9}, "agreement": "They agree on its sign, and span 0.30 eV (15% of ωB97M-V's).", "of_which_eV": {"zero-point": -0.33, "spin–orbit": 0.0}}, {"ion pair": "e⁻ + PH2(NiPr2) → PH2⁻ + NiPr2⁺ (rearranged) + e⁻", "eV": {"ωB97M-V": 6.13, "PBE0-D3(BJ)": 6.12, "r²SCAN-D4": 6.01, "B2GP-PLYP-D3(BJ)": 6.17, "CCSD(T)": 6.18}, "agreement": "They agree on its sign, and span 0.17 eV (3% of ωB97M-V's).", "of_which_eV": {"zero-point": -0.16, "spin–orbit": 0.0}}]}], "notes": ["In ωB97M-V the lowest dissociative ionisation here is e⁻ + PH2(NiPr2) → PH2 + NiPr2⁺ (rearranged) + 2 e⁻, at 7.36 eV. It's the lowest in the other methods too.", "Of the thresholds given, the lowest whose ion keeps its own bonds is e⁻ + PH2(NiPr2) → PH(NiPr2)⁺ + H + 2 e⁻, at 9.39 eV.", "In ωB97M-V the form found of PH2(NiPr2)⁺ lies 0.09 eV above PH2 and NiPr2⁺ (rearranged), so it's at best metastable, and a loose complex of those would be lower.", "In ωB97M-V the lowest dissociative attachment here is e⁻ + PH2(NiPr2) → PH2⁻ + NiPr2, at 1.54 eV. It's the lowest in the other methods too."]}, "structures": [{"species": "PH2(NiPr2)", "spin": "singlet", "in_ωB97X-D3(BJ)": {"parts": [{"part": "P", "count": 1, "Hirshfeld_charge_e": 0.08}, {"part": "H", "count": 2, "distances_Å": {"P–H": 1.425}, "Hirshfeld_charge_e": -0.03}, {"part": "NiPr2", "count": 1, "distances_Å": {"P–N": 1.683}, "Hirshfeld_charge_e": -0.03}], "angles_degrees": {"H–P–H": [93], "H–P–N": [103]}, "zero_point_energy_eV": 5.849, "atoms_Å": "P 0.000 0.000 0.000; H 0.064 0.837 -1.151; H 1.383 -0.329 -0.084; C -0.587 -1.226 -3.065; C -0.377 -2.090 -1.819; C 1.044 -2.656 -1.757; N -0.751 -1.388 -0.584; C -1.876 -1.928 0.193; C -3.194 -1.878 -0.586; C -1.583 -3.330 0.736; H -1.616 -0.840 -3.103; H -0.400 -1.813 -3.978; H 0.102 -0.366 -3.075; H -1.063 -2.947 -1.901; H 1.173 -3.286 -0.864; H 1.256 -3.266 -2.649; H 1.793 -1.850 -1.718; H -1.980 -1.254 1.059; H -3.407 -0.852 -0.921; H -3.166 -2.530 -1.475; H -4.031 -2.218 0.045; H -2.409 -3.678 1.376; H -0.659 -3.326 1.334; H -1.463 -4.065 -0.076"}}, {"species": "PH2(NiPr2)⁺", "spin": "doublet", "⟨S²⟩_in_ωB97M-V": 0.76, "starts_relaxed": {"by the learned potential": 30, "by DFT": 3}, "in_ωB97X-D3(BJ)": {"parts": [{"part": "P", "count": 1, "Hirshfeld_charge_e": 0.34, "Hirshfeld_spin": 0.31}, {"part": "H", "count": 2, "distances_Å": {"P–H": 1.411}, "Hirshfeld_charge_e": 0.06, "Hirshfeld_spin": 0.05}, {"part": "NiPr2", "count": 1, "distances_Å": {"P–N": 1.673}, "Hirshfeld_charge_e": 0.55, "Hirshfeld_spin": 0.61}], "angles_degrees": {"H–P–H": [103], "H–P–N": [101, 103]}, "zero_point_energy_eV": 5.852, "atoms_Å": "P 0.000 0.000 0.000; H -0.922 0.970 0.448; H 0.567 0.615 -1.134; C -0.866 -1.045 -3.136; C -0.653 -1.902 -1.886; C 0.772 -2.442 -1.760; N -1.033 -1.128 -0.677; C -2.201 -1.564 0.132; C -3.476 -1.464 -0.706; C -1.960 -2.956 0.719; H -1.892 -0.654 -3.186; H -0.692 -1.666 -4.026; H -0.162 -0.200 -3.174; H -1.349 -2.751 -1.915; H 0.896 -3.041 -0.847; H 0.989 -3.085 -2.626; H 1.520 -1.632 -1.762; H -2.271 -0.843 0.962; H -3.617 -0.449 -1.106; H -3.476 -2.181 -1.541; H -4.336 -1.702 -0.064; H -2.796 -3.205 1.388; H -1.031 -2.986 1.308; H -1.915 -3.731 -0.060"}}], "run_times": ["ωB97X-D3(BJ) relaxations of a neutral species, with its vibrations, and its single points in four functionals and with spin–orbit coupling, and its ions at that structure, its Hartree–Fock orbitals and its dipole in small fields, in PySCF, 3 runs (21 to 24 atoms): 1,071 to 1,384 s each on 8 vCPUs (AMD EPYC, Intel Xeon).", "CCSD(T) in a quadruple-zeta basis, in PySCF, 9 runs (23 to 24 atoms): 561 to 7,437 s each on 32 vCPUs (AMD EPYC, Intel Xeon).", "search over the ions' shapes, conformers and spins, with the learned potential OrbMol-v2, 4 runs (3 to 24 atoms): 16 to 314 s each on 4 vCPUs (AMD EPYC).", "ωB97X-D3(BJ) relaxations of a cation, with its vibrations, and its single points in four functionals and with spin–orbit coupling, in PySCF, 3 runs (21 to 24 atoms): 799 to 1,324 s each on 8 vCPUs (AMD EPYC, Intel Xeon).", "ωB97X-D3(BJ) relaxations of an anion, in PySCF (24 atoms): 290 s on 8 vCPUs (AMD EPYC).", "search over shapes, conformers and spins, with the learned potential OrbMol-v2 (23 atoms): 73 s on 4 vCPUs (AMD EPYC).", "ωB97X-D3(BJ) relaxations of an anion, with its vibrations, and its single points in four functionals and with spin–orbit coupling, in PySCF, 2 runs (21 to 23 atoms): 511 to 1,300 s each on 8 vCPUs (AMD EPYC).", "ωB97X-D3(BJ) relaxations of a neutral species, with its vibrations, and its single points in four functionals and with spin–orbit coupling, and its ions at that structure, its Hartree–Fock orbitals and its dipole in small fields, in PySCF, 2 runs (1 to 3 atoms): 6 to 41 s each on 4 vCPUs (AMD EPYC).", "CCSD(T) in a quadruple-zeta basis, in PySCF, 6 runs (1 to 3 atoms): 4 to 12 s each on 4 vCPUs (AMD EPYC).", "ωB97X-D3(BJ) relaxations of a cation, with its vibrations, and its single points in four functionals and with spin–orbit coupling, in PySCF, 2 runs (1 to 3 atoms): 4 to 34 s each on 4 vCPUs (AMD EPYC).", "ωB97X-D3(BJ) relaxations of an anion, with its vibrations, and its single points in four functionals and with spin–orbit coupling, in PySCF, 2 runs (1 to 3 atoms): 4 to 25 s each on 4 vCPUs (AMD EPYC).", "CCSD(T) in a quadruple-zeta basis, in PySCF, 6 runs (21 atoms): 470 to 5,085 s each on 16 vCPUs (AMD EPYC)."]}